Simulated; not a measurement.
{"formula": "Mg2Pt4CuSi3", "space_group": "P-4m2", "property": "orbital make-up of the electronic states", "method": {"name": "r²SCAN, with Löwdin's projections of the states", "program": "our DFT code", "known_error": "In our tests on 61 crystals, our DFT code and VASP agreed within 0.05 eV on a centre and 1 point on a share nine times in ten, but another choice of orbitals often changes a share by 10 to 60% of itself, and typically moves a centre by 0.1 eV, or by 0.3 for an early metal's d and 0.7 for a metal's p."}, "notes": ["Our DFT code projects the states on free atoms' orbitals, made orthogonal by Löwdin's method, and our own script averages over energy, so counts and shares are approximate.", "A shell's centre is the mean energy of the middle 80% of its filled states, over all its element's atoms, and its marks are the means around their 10% and 90% points. Its count includes its share of the bonds, so a formally empty shell has one too.", "Energies are from the Fermi level, and states are counted down to −12 eV, or −17 for Si 3p. A shell may have gaps between its marks, so its centre is a mean and needn't be a level. Weight in a distant band can pull a mark far out, and the centre too.", "Densities of states are of both spins, and are converged to about 5%, except beside narrow peaks and in dips. Those at the Fermi level are averaged over about 0.1 eV, so beside a steep edge they take in its tail.", "The rest of the states lies in shells that aren't named, such as most elements' outer s, or in no orbital, as between the atoms. Most metals' empty p shells aren't projected on, so their neighbours' counts and shares take in part of that weight.", "These states are calculated without spin–orbit coupling, which would split Pt 5d."], "values": {"filled_shells": {"Pt 5d": {"electrons_per_atom": 9.1, "centre_eV": -4.55, "lower_mark_eV": -6.9, "upper_mark_eV": -2.4}, "Cu 3d": {"electrons_per_atom": 9.7, "centre_eV": -2.99, "lower_mark_eV": -4.8, "upper_mark_eV": -1.8}, "Si 3p": {"electrons_per_atom": 3.1, "centre_eV": -4.6, "lower_mark_eV": -7.4, "upper_mark_eV": -0.8}}, "states_at_the_fermi_level_per_eV_per_atom": 0.3, "mean_states_per_eV_per_atom_in_ranges_from_the_fermi_level": {"−1.5 to 0 eV": 0.34, "−0.3 to 0 eV": 0.31, "0 to 0.3 eV": 0.3, "0 to 1.5 eV": 0.38}, "shares_at_the_fermi_level_percent": {"Si 3p": 44, "Pt 5d": 26, "Cu 3d": 4, "the rest": 26}, "states_at_the_fermi_level_per_eV_per_atom_of_its_element": {"Pt 5d": 0.19, "Cu 3d": 0.13, "Si 3p": 0.44}}, "structure": {"cell": {"a": 3.873, "c": 10.807}, "sites": [["Mg", "2g", 0, 0.5, 0.282], ["Pt", "1a", 0, 0, 0], ["Pt", "1b", 0.5, 0.5, 0], ["Pt", "2g", 0, 0.5, 0.6514], ["Cu", "1c", 0.5, 0.5, 0.5], ["Si", "1d", 0, 0, 0.5], ["Si", "2g", 0, 0.5, 0.8632]], "relaxed_in": "r²SCAN", "starting_structure": "a calculated one from the Alexandria database"}, "ground_state": {"method": "r²SCAN", "program": "our DFT code", "energy_above_hull_meV_per_atom": 96, "magnetic_order": "none"}, "notes_on_the_results": {"notes": ["Within 1.5 eV of the Fermi level the density of states, per eV and atom and averaged over about 0.1 eV, is highest (0.47) at −1.20 eV. Within 1.5 eV of the Fermi level it is lowest (0.28) at −0.80 eV."]}, "run_times": {"this_property": ["Our DFT code, r²SCAN single point with density of states (10 atoms, 324 k-points, 1,734-point k-mesh for the density of states): 18 s on 16 vCPUs (AMD EPYC)."]}}